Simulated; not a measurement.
{"formula": "NH4Cl", "space_group": "P-43m", "property": "the elastic constants, and the bulk, shear and Young's moduli", "method": {"name": "small strains, starting from the crystal as relaxed in AM05", "program": "VASP 6.6.1", "run_in": "AM05", "as_run": ["VASP strained the relaxed crystal, in AM05."], "in_general": "The cell is strained slightly along each independent direction, its atoms are relaxed, and the elastic constants are read from the stresses, in the ground state's own method and magnetic order. The moduli are Hill's means for a dense polycrystal at 0 K. They say how a perfect crystal gives at first, and nothing of when it yields or breaks. Our DFT code, VASP or ABINIT gives the forces and stresses, and our own scripts fit the constants to them. Outside our DFT code they also relax the atoms, and they correct VASP's stress for its cutoff.", "caveats": ["The moduli of chains, molecules or separate atoms can depend strongly on how dispersion forces are treated. In our tests on seven such crystals, rVV10 multiplied r²SCAN's bulk modulus by 1.0 to 2.1, most in a noble gas and least in those with hydrogen bonds.", "At room temperature it is cubic, with its NH₄ ions in two orientations at random. This is the cubic form that it takes when cold, in which they all have the same."]}, "notes": ["VASP strained the relaxed crystal, in AM05.", "The moduli of chains, molecules or separate atoms can depend strongly on how dispersion forces are treated. In our tests on seven such crystals, rVV10 multiplied r²SCAN's bulk modulus by 1.0 to 2.1, most in a noble gas and least in those with hydrogen bonds."], "structure": {"cell": {"a": 3.839}, "sites": [["N", "1a", 0, 0, 0], ["H", "4e", 0.1575, 0.1575, 0.1575], ["Cl", "1b", 0.5, 0.5, 0.5]], "relaxed_in": "AM05", "starting_structure": "a calculated one from the Materials Project"}, "values": {"bulk_modulus_in_GPa": 23, "shear_modulus_in_GPa": 12, "Young's_modulus_in_GPa": 31}, "notes_on_the_results": {"notes": ["Elastic constants in GPa (atoms relaxed under strains of about 1%): C₁₁ = 43.5, C₁₂ = 12.5, C₄₄ = 10.7.", "A polycrystal, by Hill's mean: bulk modulus 22.8 GPa, shear modulus 12.4 GPa, Young's modulus 31.5 GPa, Poisson's ratio 0.27."]}, "run_times": {"this_calculation": ["The learned potential PET-OMat, finite-difference Hessian to precondition DFT's relaxation, 2 runs (6 atoms): 10 s each on 4 vCPUs (Intel Xeon).", "VASP, AM05 relaxation in a fixed cell for the elastic constants, 2 runs (6 atoms, 500 k-points, 3 steps): 29 s each on 16 vCPUs (AMD EPYC).", "Together these used 17 vCPU-minutes."]}}